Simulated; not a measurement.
{"formula": "Li2IrF6", "space_group": "P4_2/mnm", "property": "a calculation that gave no result", "of": {"calculation": "magnetocrystalline anisotropy", "settings": {"functional": "r2SCAN", "self-consistent": true}}, "method": {"name": "magnetocrystalline anisotropy, for the crystal as relaxed in r²SCAN", "program": "dft"}, "notes": ["The remaining notes are on the crystal's structure and ground state.", "The magnetic orders were compared without spin–orbit coupling, which is strong on Ir, and can change which is lowest.", "r²SCAN can choose the wrong magnetic order, or give one to a crystal that really has none."], "caution": "The crystal's structure or ground state is in some doubt; see the notes after the results.", "structure": {"cell": {"a": 4.616, "c": 9.155}, "sites": [["Li", "4e", 0, 0, 0.3335], ["Ir", "2a", 0, 0, 0], ["F", "4f", 0.2951, 0.2951, 0], ["F", "8j", 0.3044, 0.3044, 0.338]], "relaxed_in": "r²SCAN", "starting_structure": "a calculated one from the Alexandria database"}, "ground_state": {"method": "r²SCAN", "program": "dft", "energy_above_hull_meV_per_atom": 0, "magnetic_order": "ferromagnetic", "kind_of_order_is_decided_in_this_method": false}, "notes_on_the_results": {"notes": ["The anisotropy is not settled, since with spin–orbit coupling the moments end in another state. The finest k-mesh has 64 points, with a smearing of 0.05 eV.", "The remaining notes are on the crystal's structure and ground state.", "The magnetic order is undecided, since the lowest states are too close to rank with confidence.", "Without a U, the gap in r²SCAN of a compound with moments on an open d shell can be several times too narrow."]}, "run_times": {"this_calculation": ["r²SCAN single point with force-theorem magnetic anisotropy, stopped by an error (18 atoms, 64 k-points, spin-polarised): 11 s on 16 vCPUs (AMD EPYC).", "r²SCAN single point (18 atoms, 64 k-points, spin-polarised): 35 s on 4 vCPUs (Intel Xeon).", "pymatgen, Ewald sums of magnetic dipoles: 2 s on 4 vCPUs (AMD EPYC).", "r²SCAN+SOC single point, 3 runs (18 atoms, 64 k-points): 27 to 60 s each on 16 vCPUs, summing to 2.4 min.", "Together these used 44 vCPU-minutes."]}}